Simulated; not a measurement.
{"formula": "BaCaZr2O6", "space_group": "Cmmm", "property": "effective masses", "method": {"name": "r²SCAN without spin–orbit coupling or phonons, as the bare bands' conductivity masses, averaged over each edge's carriers at 300 K", "program": "The DFT code and BoltzTraP2 26.3.1", "known_error": "In our tests against HSE06 with spin–orbit coupling, r²SCAN's mean masses were 8% off for the electrons of 12 semiconductors and 13% off for the holes of nine, which were mostly too light."}, "notes": ["A carrier's mass is the harmonic mean over directions.", "The distance to the next band is the least at one k-point, among the states within 0.1 eV of the edge.", "Coordinates of k are in the reciprocal axes of the conventional cell.", "The remaining notes are on the crystal's structure and ground state.", "The gap in r²SCAN is typically 20 to 30% too narrow, by our tests."], "caution": "The crystal's structure or ground state is in some doubt; see the notes after the results.", "structure": {"cell": {"a": 8.157, "b": 8.289, "c": 4.185}, "sites": [["Ba", "2a", 0, 0, 0], ["Ca", "2b", 0.5, 0, 0], ["Zr", "4f", 0.25, 0.25, 0.5], ["O", "4e", 0.25, 0.25, 0], ["O", "4h", 0.3061, 0, 0.5], ["O", "4j", 0, 0.2041, 0.5]], "relaxed_in": "r²SCAN", "starting_structure": "a calculated one from the Materials Project"}, "values": {"electron_mass_mₑ": 0.56, "electron_masses_by_direction_mₑ": {"along c": 0.39, "along a": 0.45, "along b": 1.8}, "electron_density_of_states_mass_mₑ": 0.76, "effective_density_of_conduction_states_at_300_K_per_cm3": 1.7e+19, "conduction_bottom_at": "Γ", "distance_to_the_next_conduction_band_eV": 0.0, "hole_mass_mₑ": 1.7, "hole_masses_by_direction_mₑ": {"along c": 1.1, "along b": 1.4, "along a": 5.8}, "hole_density_of_states_mass_mₑ": 2.1, "effective_density_of_valence_states_at_300_K_per_cm3": 7.7e+19, "valence_top_at": "zone-boundary point k = (0, 0, 0.5)", "distance_to_the_next_valence_band_eV": 0.01}, "ground_state": {"method": "r²SCAN", "program": "dft", "energy_above_hull_meV_per_atom": 80, "magnetic_order": "none"}, "notes_on_the_results": {"notes": ["The remaining notes are on the crystal's structure and ground state.", "Another structure of this formula, one from the Materials Project in space group Imm2, lies 35 meV per atom below the crystal."]}, "run_times": {"this_property": ["r²SCAN single point with band energies, 2 runs (10 atoms, 64 k-points): 22 s (bands at 151 k-points) and 25 s (bands at 72 k-points) on 4 vCPUs (Intel Xeon).", "r²SCAN single point with band energies, 4 runs (10 atoms, 64 k-points): from 5 s (bands at 287 k-points) to 14 s (bands at 320 k-points) on 16 vCPUs, summing to 35 s.", "BoltzTraP2, band interpolation and Boltzmann transport (10 atoms, 8 bands, 721 irreducible k-points): 30 s on 4 vCPUs (Intel Xeon).", "Together these used 14 vCPU-minutes."]}}